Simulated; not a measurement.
{"formula": "KTlZrF6", "space_group": "P-31c", "property": "band gap", "method": {"name": "HSE06, without phonons or spin–orbit coupling, but for the values that name the coupling", "program": "dft", "known_error": "In our tests on ten halides of Tl or Pb, HSE06 without spin–orbit coupling missed the measured gap by 0.3 eV on average, either way."}, "notes": ["The change that spin–orbit coupling makes to the gap is from HSE06 made self-consistent with it.", "In our tests on five halides of Tl or Pb, HSE06's gap with the coupling was 0.4 to 1.0 eV narrower than the measured one."], "values": {"band_gap_eV": 6.05, "gap_type": "direct", "valence_top_at": "Γ", "conduction_bottom_at": "Γ", "least_direct_gap_eV": 6.05, "band_gap_with_spin_orbit_eV": 5.84, "least_direct_gap_with_spin_orbit_eV": 5.84}, "structure": {"cell": {"a": 6.497, "c": 9.752}, "sites": [["K", "2c", "1/3", "2/3", 0.25], ["Tl", "2b", 0, 0, 0], ["Zr", "2d", "2/3", "1/3", 0.25], ["F", "12i", 0.0718, 0.4099, 0.6358]], "relaxed_in": "r²SCAN", "starting_structure": "a calculated one from the Alexandria database"}, "ground_state": {"method": "r²SCAN", "program": "dft", "energy_above_hull_meV_per_atom": 52, "band_gap_eV": 5.25, "band_gap_with_spin_orbit_eV": 5.03, "magnetic_order": "none"}, "run_times": {"this_property": ["HSE06 single point with band energies (18 atoms, 18 k-points, bands at 3 k-points): 38 s on 16 vCPUs (Intel Xeon).", "HSE06 single point (18 atoms, 12 k-points): 14 s on 16 vCPUs (Intel Xeon).", "HSE06+SOC single point (18 atoms, 12 k-points): 52 s on 16 vCPUs (Intel Xeon).", "Together these used 28 vCPU-minutes."]}}